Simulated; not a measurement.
{"film": "amorphous In–Ga–Zn oxide (In:Ga:Zn = 1:3:6)", "defect": "one H in an oxygen vacancy", "method": "Plane-wave PAW DFT in VASP 6.6.1, with the potentials In_d, Ga_d_GW, Zn, O and H, at 450 eV, in a periodic amorphous cell of about 72 metal atoms, made self-consistent at the one k-point (¼, ¼, ¼). Each run begins with a rough one in PBEsol, which in a charged cell gives a BRMIX warning, as it starts from neutral atoms. Every run is a single point at a structure that r²SCAN relaxed in our DFT code, in a cell that a learned potential had quenched. A defect's structure is a minimum from a search about one site. It needn't be the lowest there, nor its charge the stable one. The cell has one defect for about 100 O, and a uniform background cancels any charge. Its O are matched to the perfect film's by the least movement, which also names any vacant site, and a distance from the defect is from the nearest of that site and its H. r²SCAN and LAK are meta-GGAs, and HSE06 is a screened hybrid. A hyperfine coupling, as ESR or ENDOR sees it, is between the cell's one unpaired electron and a nucleus, with the atoms at rest, scalar relativity and no spin–orbit coupling. It has an isotropic (Fermi contact) part and a dipolar one, and its principal values include both. The core's polarisation is included for O, and left out for the metals. The nuclear g-factors are 5.586 for ¹H, −0.758 for ¹⁷O, 1.231 for ¹¹⁵In, 1.344 for ⁶⁹Ga and 0.350 for ⁶⁷Zn, from PySCF's table. An atom's spin is that within its own sphere, so the atoms' spins add up to less than one, and H's small sphere holds only about 37% of a neutral H atom's. The spread is the share of the atoms over which the spin lies, by the participation ratio of their spins' sizes. The pattern's standard deviation is that in field of all the ESR lines together, resolved splittings included, from the couplings of all the cell's In, Ga and H, taken as those isotopes, over all directions, at a g of 2 and in a much greater field. It isn't one line's width, and where one nucleus gives most of it, ESR may see separate lines. In, Ga and Zn count as bonded to O within 2.65, 2.35 and 2.5 Å, and to H within 2.45, 2.2 and 2.25, and H to O within 1.3.", "film's_making": "The film is modelled by 8 cubic, periodic and stoichiometric cells of 154 atoms, with no surface and no hydrogen of their own. A learned potential cooled each from a melt, at 10 K/ps from 1,900 to 700 K, at no pressure. r²SCAN relaxed the cells to zero pressure, though a cube keeps a shear stress of about 1 GPa, and aged them: it put a vacancy (neutral, and +2) or a proton at each O, or a hydride beside each metal atom, relaxed, undid that and relaxed again, and kept any form that was over 0.04 eV lower with no O–O or metal–metal bond. A wider search can still find lower ones. A sputtered or ALD film isn't made so, and its structure may differ.", "known_errors": "Such a form is almost never the stable one, and many sites have none. Of about 2,100, 99% lay over the mean of the two neighbouring charges in HSE06, and a neutral H atom by 1.7 to 3.2 eV. In eight small radicals in r²SCAN, each element's largest principal values were on average within 3% of those of PySCF with all electrons. In another, whose spin lies in a p orbital of O, r²SCAN's isotropic part there was 50% too large, and HSE06's 4%. At a Zn with spin in its d shell, the core's term that is left out can exceed the isotropic coupling. In six defects' cells in r²SCAN, four k-points moved the largest isotropic coupling by at most 3%, though in three the gap closed, so a larger cell, which wasn't tried, might not hold the electron so. LAK's and HSE06's values are at r²SCAN's structure, and would differ at their own. No second code has repeated a film.", "lab_check": "Against the largest principal values at ten nuclei, of interstitial Zn in ZnSe, H in CaF₂, muonium in MgO and the radicals ZnH, GaO and InO, HSE06's median miss was 5%, with eight within 30%, which passes our bars of 15% and three quarters. r²SCAN's was 5%, and LAK's 6%. But the only Ga and In among them, in GaO and InO, were 46 and 68% too small in HSE06, 30 and 44% in r²SCAN, and 10 and 12% in LAK. We found no measured coupling of a vacancy, or in a film.", "series": "Hyperfine couplings: single H atoms in oxygen vacancies in amorphous In–Ga–Zn oxide (In:Ga:Zn = 1:3:6)", "cell": {"name": "cell 4, site 91", "atoms_with_no_defect": "In7 Ga21 Zn42 O84", "side_Å": 12.47, "film's_density_g/cm³": 5.44}, "charge": "0", "hydrogen_is": "H on metal", "metals_about_the_vacant_site_in_the_perfect_film": "In2GaZn", "atoms_within_4_Å_of_the_defect_or_described_below,_by_their_numbers_in_this_cell,_xyz_in_Å": "the vacant site: 0.25 0.18 -0.74; H 153: 0.00 0.00 0.00; In 3: -1.66 0.45 -0.48; Zn 56: 1.04 -1.56 -0.23; O 81: -1.05 0.56 -2.58; O 89: 1.69 -1.08 -2.01; O 133: -0.62 -2.33 0.35; O 101: 1.10 1.24 1.87; In 4: 1.35 2.36 0.06; Ga 26: 0.37 -0.44 -3.23; O 105: -0.78 2.54 -0.06; O 132: 1.94 1.97 -2.44; Zn 59: 3.03 0.43 -1.88; O 109: 3.17 1.15 -0.04; In 6: 2.79 -0.05 1.75; O 78: 2.56 -1.90 0.85; O 144: -2.72 -1.35 -1.35; O 102: -2.44 -0.55 2.25; Zn 50: -1.34 -2.79 -1.54; In 5: -1.11 -2.20 2.50; O 97: -0.30 -2.18 -3.33; Zn 57: -1.35 0.70 3.32; O 114: -3.46 1.41 -0.43; Ga 13: -1.68 2.00 -3.56; In 2: 3.09 -0.51 -5.12; Ga 18: 3.45 2.44 5.28", "about_this_form": ["A wider search in r²SCAN has since found a lower form at this site and charge."], "electrons": "one more than O²⁻, OH⁻, H⁻ and H₂ need", "spin's_spread": {"r²SCAN": 0.037, "LAK": 0.036, "HSE06": 0.032}, "atom_with_the_most_spin_in_its_sphere": {"r²SCAN": "Ga 26", "LAK": "Ga 26", "HSE06": "Ga 26"}, "nuclei,_which_are_any_H_and_the_atoms_with_the_most_spin_or_contact_density": [{"nucleus": "¹H of atom 153", "neighbours_(and_how_many_O_each_metal_has)": "In at 1.78 Å (4 O), Zn at 1.89 Å (3 O); nearest O at 2.44 and 2.50 Å", "spin_in_s,_p_and_d": {"r²SCAN": "0.004 0.000 0.000", "LAK": "0.004 0.000 0.000", "HSE06": "0.003 0.000 0.000"}, "isotropic_coupling_MHz": {"r²SCAN": 17.4, "LAK": 14.7, "HSE06": 12.9}, "principal_values_MHz": {"r²SCAN": [16.3, 16.8, 19.1], "LAK": [13.6, 14.0, 16.4], "HSE06": [11.8, 12.2, 14.7]}}, {"nucleus": "⁶⁹Ga of atom 26", "neighbours": "O at 1.85, 1.88 and 1.90 Å; nearest metal In at 3.06 Å", "from_the_defect_Å": 2.57, "in_the_perfect_film": "O at 1.82, 1.92, 1.94, 1.95 and 2.06 Å; nearest metal Zn at 2.87 Å", "moved_from_there_Å": 0.62, "spin_in_s,_p_and_d": {"r²SCAN": "0.133 0.117 0.003", "LAK": "0.138 0.117 0.001", "HSE06": "0.140 0.121 0.006"}, "isotropic_coupling_MHz": {"r²SCAN": 2588, "LAK": 2738, "HSE06": 2693}, "principal_values_MHz": {"r²SCAN": [2514, 2517, 2734], "LAK": [2658, 2661, 2895], "HSE06": [2615, 2618, 2846]}}, {"nucleus": "¹⁷O of atom 89", "neighbours_(and_how_many_O_each_metal_has)": "Ga at 1.90 Å (3 O), Zn at 1.96 Å (3 O), Zn at 2.02 Å (4 O), In at 2.31 Å (6 O)", "from_the_defect_Å": 2.3, "in_the_perfect_film": "Zn at 1.93 Å (4 O), Zn at 1.99 Å (4 O), Ga at 2.06 Å (5 O), In at 2.12 Å (6 O)", "moved_from_there_Å": 0.36, "spin_in_s,_p_and_d": {"r²SCAN": "0.006 0.057 0.000", "LAK": "0.006 0.059 0.000", "HSE06": "0.007 0.056 0.000"}, "isotropic_coupling_MHz": {"r²SCAN": -56.7, "LAK": -59.0, "HSE06": -60.0}, "principal_values_MHz": {"r²SCAN": [-45.2, -45.3, -79.6], "LAK": [-47.8, -48.0, -81.2], "HSE06": [-48.2, -48.4, -83.3]}}, {"nucleus": "¹⁷O of atom 81", "neighbours_(and_how_many_O_each_metal_has)": "Ga at 1.85 Å (4 O), Ga at 1.85 Å (3 O), In at 2.19 Å (4 O)", "from_the_defect_Å": 2.29, "in_the_perfect_film": "Ga at 1.86 Å (4 O), Ga at 1.94 Å (5 O), Zn at 2.06 Å (5 O), In at 2.46 Å (6 O)", "moved_from_there_Å": 0.53, "spin_in_s,_p_and_d": {"r²SCAN": "0.005 0.043 0.000", "LAK": "0.005 0.046 0.000", "HSE06": "0.005 0.043 0.000"}, "isotropic_coupling_MHz": {"r²SCAN": -42.0, "LAK": -44.2, "HSE06": -42.5}, "principal_values_MHz": {"r²SCAN": [-32.8, -33.1, -60.1], "LAK": [-35.1, -35.3, -62.1], "HSE06": [-33.1, -33.7, -60.7]}}, {"nucleus": "¹¹⁵In of atom 2", "neighbours": "O at 2.04, 2.09, 2.18, 2.18 and 2.42 Å; nearest metal Ga at 3.04 Å", "from_the_defect_Å": 5.27, "in_the_perfect_film": "O at 2.05, 2.09, 2.09, 2.22 and 2.31 Å; nearest metal Zn at 3.12 Å", "moved_from_there_Å": 0.53, "spin_in_s,_p_and_d": {"r²SCAN": "0.005 0.005 0.007", "LAK": "0.003 0.004 0.007", "HSE06": "0.006 0.007 0.007"}, "isotropic_coupling_MHz": {"r²SCAN": 148, "LAK": 87, "HSE06": 164}, "principal_values_MHz": {"r²SCAN": [136, 138, 170], "LAK": [75, 76, 110], "HSE06": [150, 152, 190]}}, {"nucleus": "⁶⁷Zn of atom 56", "neighbours": "O at 1.90, 1.92 and 1.96 Å; H at 1.89 Å; nearest metal Ga at 2.95 Å", "from_the_defect_Å": 1.89, "in_the_perfect_film": "O at 1.91, 1.93, 1.99 and 2.05 Å; nearest metal Ga at 2.87 Å", "moved_from_there_Å": 0.11, "spin_in_s,_p_and_d": {"r²SCAN": "0.002 0.003 0.003", "LAK": "0.002 0.003 0.003", "HSE06": "0.002 0.003 0.002"}, "isotropic_coupling_MHz": {"r²SCAN": 9.9, "LAK": 9.7, "HSE06": 8.9}, "principal_values_MHz": {"r²SCAN": [8.8, 9.4, 11.7], "LAK": [8.5, 9.1, 11.4], "HSE06": [7.9, 8.3, 10.5]}}, {"nucleus": "⁶⁹Ga of atom 18", "neighbours": "O at 1.82, 1.82, 1.86 and 1.90 Å; nearest metal Zn at 2.93 Å", "from_the_defect_Å": 6.77, "in_the_perfect_film": "O at 1.81, 1.81, 1.87 and 1.91 Å; nearest metal Zn at 2.91 Å", "moved_from_there_Å": 0.11, "spin_in_s,_p_and_d": {"r²SCAN": "0.002 0.002 0.000", "LAK": "0.002 0.002 0.000", "HSE06": "0.002 0.002 0.000"}, "isotropic_coupling_MHz": {"r²SCAN": 41.4, "LAK": 36.8, "HSE06": 37.9}, "principal_values_MHz": {"r²SCAN": [40.2, 40.2, 43.7], "LAK": [35.6, 35.6, 39.2], "HSE06": [36.6, 36.7, 40.3]}}], "ESR_pattern's_standard_deviation_mT": {"whole": {"r²SCAN": 104.7, "LAK": 109.9, "HSE06": 109.0}, "without_the_nucleus_that_adds_most": {"r²SCAN": 15.9, "LAK": 9.7, "HSE06": 17.2}}, "run_times": ["r²SCAN single point with spin, and hyperfine couplings, in VASP (154 atoms): 2,329 s on 16 vCPUs (AMD EPYC).", "LAK single point with spin, and hyperfine couplings, in VASP (154 atoms): 1,499 s on 16 vCPUs (Intel Xeon).", "HSE06 single point with spin, and hyperfine couplings, in VASP (154 atoms): 3,327 s on 32 vCPUs (Intel Xeon)."]}